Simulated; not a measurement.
{"formula": "MnGa2Se2S2", "space_group": "C2", "property": "magnetocrystalline anisotropy and orbital moments", "method": {"name": "r²SCAN with spin–orbit coupling, in the projected form, by second variation", "program": "dft", "known_error": "On insulators with first-row d³ or high-spin d⁵ ions in our tests, it missed the measured anisotropy by up to 0.35 meV per magnetic atom. On eight of those in the DFT code, second variation missed by up to 0.13 meV, which was half of that crystal's measured value, and gave the wrong sign for one with a tiny anisotropy. r²SCAN has no unique form for spins that can tilt. On 60 random magnets with small cells, in the DFT code but with older PAW data and coarser k-meshes, the spin–orbit part in its multicollinear form, which we trust less, differed from the projected form's by a median of 21%, and had the other sign for 6. In the projected form, second variation came within 10% of self-consistent runs for 56 of the 58 of those that had both."}, "notes": ["These values belong to the calculated collinear order, which may well not be the real one, and another order would have others.", "In the calculated order, spins are parallel out to 5.53 Å, and opposed in all of the Mn–Mn pairs at 5.65 Å and in half at 6.56 Å. The real crystal's pattern can be another.", "The anisotropy is for 0 K, and includes the dipolar energy. We haven't tested the orbital moments against measurements.", "The remaining notes are on the crystal's structure and ground state.", "r²SCAN can choose the wrong magnetic order, or give one to a crystal that really has none."], "caution": "The crystal's structure or ground state is in some doubt; see the notes after the results.", "structure": {"cell": {"a": 7.829, "b": 10.535, "c": 5.525, "beta": 133.8}, "sites": [["Mn", "2a", 0, 0, 0], ["Ga", "2a", 0, 0.5078, 0], ["Ga", "2b", 0, 0.2632, 0.5], ["Se", "4c", 0.232, 0.6437, 0.4867], ["S", "4c", 0.2311, 0.3793, 0.9875]], "relaxed_in": "r²SCAN", "starting_structure": "a calculated one from the Open Quantum Materials Database"}, "values": {"anisotropy_constant_MJ_per_m3": 0.021, "anisotropy_energy_meV_per_magnetic_atom": 0.022, "easy_axis": "[1 0.63 0.35]", "hard_axis": "[0.45 −0.05 1]", "direction_is_clear_of_the_known_error": false, "orbital_moments_μB": {"spins along [1 0.63 0.35]": {"Mn": 0.009}, "spins along [1 −0.75 −0.10]": {"Mn": 0.009}}}, "ground_state": {"method": "r²SCAN", "program": "dft", "energy_above_hull_meV_per_atom": 4, "magnetic_order": "antiferromagnetic"}, "notes_on_the_results": {"notes": ["Spin–orbit coupling is added to the collinear state by second variation. In r²SCAN the spin moments within atomic spheres are Mn ±4.22 μB. Without spin–orbit coupling, and on a rough k-mesh, the gap is about 2.4 eV.", "The easiest direction comes out as [1 0.63 0.35]. Spins along [1 −0.75 −0.10] cost 0.0220 meV per magnetic atom more, and along [0.45 −0.05 1], the hardest, 0.0784. The barrier between the first two is K = 0.0214 MJ/m³, to within about 0.0001 from the k-points and their smearing. K is less than semilocal functionals usually miss by in an insulator, so which direction is easier isn't settled. The order has less symmetry than the crystal, and this is for the domain whose spins are reversed by the shortest step along [1 −1 0] and kept by that along [110].", "In meV per magnetic atom, the energy along [1 −0.75 −0.10] less that along [1 0.63 0.35] is made of +0.0043 from spin–orbit coupling in second variation and +0.0177 from the dipolar fields between the atoms (without a sample's shape). Half the change in each element's spin–orbit energy is Mn +0.0032, Ga +0.0002, Se +0.0015, S −0.0006. That splits what two elements cause together equally between them, and would add up to the first part if second order were exact.", "Orbital moments are means over a site's atoms, projected on orthogonalised (Löwdin) atomic orbitals, in second variation, and positive where parallel to the atom's spin.", "The dipolar part is summed over the spin density of the run without spin–orbit coupling. It leaves out each atom's field on itself, taking an atom to be all the points that lie nearest to it. With touching spheres as the atoms, it would be +0.0176 meV per magnetic atom, in place of +0.0177.", "In its projected form, r²SCAN sees the spin density only along the direction that is being tested, so a tilt of the spins away from that direction has no exchange field.", "The finest k-mesh has 256 points, with a smearing of 0.05 eV. The directions are compared by their free energies at that smearing. The PAW data and the cutoff, of 528 eV, are the defaults of the DFT code.", "The remaining notes are on the crystal's structure and ground state.", "Without a U, the gap in r²SCAN of a compound with moments on an open d shell can be several times too narrow."]}, "run_times": {"this_property": ["r²SCAN single point (14 atoms, 32 k-points, spin-polarised): 26 s on 4 vCPUs (Intel Xeon).", "NumPy and SciPy, dipolar sum over the spin density: 9 s on 4 vCPUs (Intel Xeon).", "r²SCAN single point with force-theorem magnetic anisotropy, continued from the converged state, 2 runs (14 atoms, 32 k-points, spin-polarised): 1.8 min and 5.6 min (256-point k-mesh for the non-self-consistent bands) on 4 vCPUs (Intel Xeon).", "Together these used 32 vCPU-minutes."]}}